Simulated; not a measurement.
{"formula": "YMg2Cu9", "space_group": "P6_3/mmc", "property": "dilute substitutional solute", "of": {"solute": "Si"}, "method": {"name": "r²SCAN supercell, relaxed in a fixed cell and corrected for its strain", "program": "dft", "known_error": "In pure non-magnetic metals, plain r²SCAN missed 22 measured heats of solution by 0.13 eV on average and up to 0.5, 32 changes of volume by 0.6 Å³ and up to 3.8, with transition metals' the worst, and 18 bindings with a vacancy by 0.07 eV and up to 0.2, and all three heats at saturation were 0.3 to 0.7 eV too high; no compound was checked."}, "notes": ["One atom of Si took the place of one of Cu or Mg or Y in a supercell of 96 atoms that repeats every 9.9 Å, and the atoms were relaxed in the fixed cell. Each of six unlike sites was calculated.", "An element's sites are numbered in the order in which the structure lists them."], "caution": "Some of these results are doubtful; see the notes after them.", "values": {"replaces": "Cu", "site": ["Cu", "12k", 0.1678, 0.3356, 0.6234], "heat_of_solution_from_its_element_eV": -0.82, "chemical_potential_of_the_replaced_atom_for_that_heat_from_its_element_eV": -0.1, "heat_of_solution_at_saturation_eV": 0.22, "change_of_volume_Å3_per_solute_atom": -0.2}, "structure": {"cell": {"a": 4.965, "c": 16.014}, "sites": [["Y", "2c", "1/3", "2/3", 0.25], ["Mg", "4f", "1/3", "2/3", 0.0324], ["Cu", "2a", 0, 0, 0], ["Cu", "2b", 0, 0, 0.25], ["Cu", "2d", "1/3", "2/3", 0.75], ["Cu", "12k", 0.1678, 0.3356, 0.6234]], "relaxed_in": "r²SCAN", "starting_structure": "a calculated one from the Materials Project"}, "ground_state": {"method": "r²SCAN", "program": "dft", "energy_above_hull_meV_per_atom": 0, "magnetic_order": "none"}, "notes_on_the_results": {"notes": ["Its heat of solution on Cu4 is −0.82 eV, counted from Si (space group Fd-3m), so dissolving it gives off heat. That is for the growth of the host that favours the solute most, with a chemical potential, counted from the element at 0 K, of −0.10 eV for Cu, in equilibrium with solid MgCu₂ from the Materials Project and solid YMgCu₄ from the Materials Project. The heat would be −0.73 eV on Cu1, −0.72 eV on Cu3, −0.69 eV on Cu2, 0.43 eV on Mg and 1.19 eV on Y, in the growth that favours each. So those differences needn't be site preferences. The Si prefers the site of Cu4 to that of Mg by 1.51 eV where the host is grown poorest in Cu, the site of Cu4 to that of Mg by 1.15 eV where it is poorest in Mg, and the site of Cu4 to that of Mg by 1.20 eV where it is poorest in Y. At saturation the heat on Cu4 is 0.22 eV, with chemical potentials, counted from the elements at 0 K, of −0.94 eV for Si and 0.00 eV for Cu, in equilibrium with elemental Cu, solid MgCu₂ from the Materials Project and solid YCu₂Si₂ from the Materials Project. The higher the heat at saturation, the less dissolves.", "With the Si on Cu4, relaxing moves the nearest atoms: 7 Cu by 0.03 Å inwards on average; 3 Mg by 0.03 Å outwards. The Si ends 0.05 Å off the site, and as nearest neighbours has 7 Cu at 2.42 to 2.47 Å and 3 Mg at 2.92 to 2.96 Å. By the cell's stress and the host's bulk modulus, each atom of Si would hardly change the crystal's volume, by −0.2 Å³. This state has no moments, and no run started with one on the solute.", "On Cu1 the Si would change the volume by −0.8 Å³, and has 6 Cu at 2.41 Å and 6 Mg at 2.95 Å. On Cu3 it would change the volume by +1.1 Å³, and has 9 Cu at 2.45 to 2.88 Å and 3 Y at 2.93 Å. On Cu2 it would change the volume by +1.2 Å³, and has 9 Cu at 2.46 to 2.88 Å and 3 Y at 2.92 Å. On Mg it would change the volume by −5.8 Å³, and has 12 Cu at 2.83 to 2.95 Å, 3 Mg at 3.00 Å and 1 Y at 3.37 Å. On Y it would change the volume by −8.5 Å³, ends 0.79 Å off the site, and has 12 Cu at 2.68 to 2.78 Å and 1 Mg at 2.78 Å.", "No site between the atoms was calculated. Each cell was relaxed again after the Si had been pushed 0.3 Å off its place, so that no symmetry could hold it. That lowered the cell's energy by 0.16 eV for the lone Si on Y, and the results above are for that form. A lower form may still have been missed. Zero-point motion and the entropy of vibrations are left out."]}, "run_times": {"this_property": ["Choice of a supercell: 1 s on 16 vCPUs (Intel Xeon).", "r²SCAN single point, 17 runs: from 32 s (24 atoms, 576 k-points) to 22 min (96 atoms, 144 k-points) on 16 vCPUs, summing to 88 min.", "r²SCAN relaxation in a fixed cell, 19 runs (96 atoms, 18 k-points): from 68 s (4 steps) to 9.6 min (5 steps) on 16 vCPUs, summing to 60 min.", "Together these used 39 vCPU-hours.", "Its runs, timed or not, include those on the perfect crystal, but not any shared ones behind its elements' energies and its competing phases."]}}